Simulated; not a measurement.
{"formula": "SrPtSnGe2", "space_group": "I4mm", "property": "electric field gradients and quadrupole couplings", "method": {"name": "r²SCAN", "program": "dft", "known_error": "In our tests on 74 crystals, 83 quadrupole couplings of various elements lay typically 10% from the measured ones, and within 25% four times in five, though small ones can be far off."}, "notes": ["Spin–orbit coupling is left out, which can move the gradients at and beside Pt and Sn. In our tests it moved some heavy elements' by next to nothing, and Bi's in Bi₂Se₃ by over half."], "caution": "Some of these results are doubtful; see the notes after them.", "structure": {"cell": {"a": 4.655, "c": 10.412}, "sites": [["Sr", "2a", 0, 0, 0], ["Pt", "2a", 0, 0, 0.3472], ["Sn", "2a", 0, 0, 0.601], ["Ge", "4b", 0, 0.5, 0.2539]], "relaxed_in": "r²SCAN", "starting_structure": "a calculated one from the Open Quantum Materials Database"}, "values": {"sites": null}, "ground_state": {"method": "r²SCAN", "program": "dft", "energy_above_hull_meV_per_atom": 32, "magnetic_order": "none"}, "notes_on_the_results": {"notes": ["The gradients are for atoms at rest. Vzz is the tensor's principal value of largest size, in 10²¹ V/m², and η its asymmetry. None is given as a value, since a gradient at Pt didn't settle.", "The gradient at Pt didn't settle, since its Vzz of about −0.41 changes by 0.30 on a coarser mesh of k-points.", "Vzz at other sites: Sr +0.83, Sn −10.1, Ge +10.3.", "At another element's site that isn't called unsure, a coarser mesh of k-points may change the gradient by up to a quarter, or by 0.04 × 10²¹ V/m² where it is small."]}, "run_times": {"this_property": ["r²SCAN single point with electric field gradients (5 atoms, 3,888 k-points, 800 eV cutoff): 32 s on 16 vCPUs (AMD EPYC).", "r²SCAN single point with electric field gradients (5 atoms, 1,600 k-points, 800 eV cutoff): 60 s on 4 vCPUs (AMD EPYC).", "Together these used 13 vCPU-minutes."]}}